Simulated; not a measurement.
{"formula": "Rh4Pd", "space_group": "Immm", "property": "relaxed structure and formation energy", "method": {"name": "r²SCAN", "program": "dft", "known_error": "On alloys and other crystals with few anions or none in our tests, it missed measured formation enthalpies by 0.05 eV per atom and volumes by 1.5% on average. Its competing phases and elements may have used any of our builds. Put on one zero, their energies agreed within 0.13 meV per atom in nine of ten, but about one magnetic run in fifty ended in another state."}, "notes": ["A learned potential took the relaxation's first steps, and DFT finished it. No distortion of lower symmetry was looked for, except any that an order of spins or orbitals brings, so the crystal may be unstable against one.", "The hull is built from a list of measured and predicted phases of these elements, in the same method. Most of those were relaxed by a learned potential and then loosely by DFT, which in a few left the potential's cell as it was.", "In our tests the cohesive energies of 22 transition metals missed by 0.4 eV per atom on average, and a compound carries its elements' errors in proportion.", "The states at the Fermi level are averaged over about 0.1 eV.", "A label such as Rh1 counts that element's sites, in the structure's order.", "The formation energy is relative to fcc Rh and fcc Pd (ferromagnetic in r²SCAN, unlike the real metal; the moments lower that metal by about 10 meV per Pd atom).", "Our list of phases has no other structure of this formula, so none was compared."], "structure": {"cell": {"a": 2.703, "b": 3.813, "c": 13.529}, "sites": [["Rh", "4i", 0, 0, 0.2014], ["Rh", "4i", 0, 0, 0.398], ["Pd", "2a", 0, 0, 0]], "relaxed_in": "r²SCAN", "before_relaxation": {"source": "a calculated one from the Alexandria database", "space_group": "Immm", "cell": {"a": 2.735, "b": 3.843, "c": 13.689}, "sites": [["Rh", "4i", 0, 0, 0.2013], ["Rh", "4i", 0, 0, 0.3979], ["Pd", "2a", 0, 0, 0]]}}, "values": {"formation_energy_eV_per_atom": 0.054, "energy_above_hull_meV_per_atom": 54, "cohesive_energy_eV_per_atom": 5.12, "band_gap_eV": 0.0, "states_at_fermi_level_per_eV_per_atom": 1.39, "unenhanced_sommerfeld_coefficient_mJ_per_K2_per_mol_of_atoms": 3.27, "density_g_per_cm3": 12.34, "volume_Å3_per_atom": 13.94, "magnetic_order": "none", "dimensions_of_bonding": 3, "is_polar": false, "nearest_neighbours_Å": {"Rh–Rh": 2.66, "Pd–Pd": 2.7}, "neighbours": {"Rh1": "11 Rh (1 at 2.66, 4 at 2.68 and 6 at 2.70 Å) and 1 Pd at 2.72 Å [cuboctahedron]", "Rh2": "8 Rh (1 at 2.66, 6 at 2.70 and 1 at 2.76 Å) and 4 Pd at 2.71 Å [cuboctahedron]", "Pd": "2 Pd at 2.70 Å and 10 Rh (8 at 2.71 and 2 at 2.72 Å) [cuboctahedron]"}, "lowest_mixture_of_other_formulas": [{"formula": "Rh", "share_of_atoms": 0.8}, {"formula": "Pd", "share_of_atoms": 0.2}], "energy_above_that_mixture_meV_per_atom": 54}, "notes_on_the_results": {"notes": ["No lower state came from starting with parallel or opposed spins."]}, "run_times": {"relaxation_and_ground_state": ["The learned potential PET-MAD, first guess at the structure, which DFT may not use (5 atoms): 18 s on 4 vCPUs (AMD EPYC).", "r²SCAN single point, 15 runs: from 7 s (5 atoms, 120 k-points, spin-polarised) to 27 s (10 atoms, 240 k-points, spin-polarised, light settings) on 4 vCPUs (AMD EPYC), summing to 3.4 min.", "r²SCAN single point (10 atoms, 240 k-points, spin-polarised, light settings): 11 s on 16 vCPUs (AMD EPYC).", "r²SCAN relaxation (5 atoms, 560 k-points, 5 steps): 16 s on 4 vCPUs (AMD EPYC).", "r²SCAN single point with band energies (5 atoms, 640 k-points, bands at 535 k-points): 19 s on 4 vCPUs (AMD EPYC).", "Together these used 20 vCPU-minutes."]}}